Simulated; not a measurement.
{"formula": "PdZn3", "space_group": "Pmmn", "property": "electric field gradients and quadrupole couplings", "method": {"name": "r²SCAN", "program": "our DFT code", "known_error": "In our tests on 74 crystals, 83 quadrupole couplings of various elements lay typically 10% from the measured ones, and within 25% four times in five, though small ones can be far off."}, "notes": ["The gradients are for atoms at rest. Vzz is the tensor's principal value of largest size. A coupling is the size of eQVzz/h, for the isotope's tabulated quadrupole moment Q (Stone, IAEA, INDC(NDS)-0833, 2021). A site's number counts its element's sites in the structure's order.", "The gradient at Pd is what is left of large parts that cancel. In our repeats of gradients over 0.3 × 10²¹ V/m² that passed our other checks, our DFT code's and VASP's sizes differed by over a quarter at 3 of 36 sites of Pd and 12 of 55 of Pt."], "caution": "Some of these results are doubtful; see the notes after them.", "structure": {"origin_choice": 2, "cell": {"a": 4.339, "b": 5.298, "c": 4.827}, "sites": [["Pd", "2a", 0.25, 0.25, 0.1576], ["Zn", "2b", 0.25, 0.75, 0.155], ["Zn", "4e", 0.25, 0.0028, 0.6582]], "relaxed_in": "r²SCAN", "starting_structure": "a calculated one from the Open Quantum Materials Database"}, "values": {"sites": {"Pd": {"Vzz_1e21_V_per_m2": -2.43, "asymmetry": 0.44, "isotope": "105Pd", "quadrupole_coupling_size_MHz": 38.7, "highest_NQR_line_MHz": 11.2}, "Zn1": {"Vzz_1e21_V_per_m2": 2.73, "asymmetry": 0.14, "Vzz_axis": "along c", "isotope": "67Zn", "quadrupole_coupling_size_MHz": 8.06, "highest_NQR_line_MHz": 2.41}, "Zn2": {"Vzz_1e21_V_per_m2": 1.22, "asymmetry": 0.67, "Vzz_axis": "at 14° to its shortest bond (to Zn)", "isotope": "67Zn", "quadrupole_coupling_size_MHz": 3.59, "highest_NQR_line_MHz": 1.0}}}, "ground_state": {"method": "r²SCAN", "program": "our DFT code", "energy_above_hull_meV_per_atom": 12, "magnetic_order": "none"}, "notes_on_the_results": {"notes": ["At Pd, a coarser mesh of k-points may change the gradient by up to a quarter, or by 0.04 × 10²¹ V/m² where it is small.", "The remaining notes are on the crystal's structure and ground state.", "The crystal lies 12 meV per atom above another structure of this formula, one from the Materials Project in space group I4/mmm."]}, "run_times": {"this_property": ["Our DFT code, r²SCAN single point with electric field gradients, 2 runs (8 atoms): 17 s (1,680 k-points) and 29 s (3,432 k-points) on 16 vCPUs (Intel Xeon)."]}}